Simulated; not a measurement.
{"formula": "BaAu6Si2", "space_group": "P4/mmm", "property": "band gap", "method": {"name": "HSE06, without phonons or spin–orbit coupling", "program": "dft", "known_error": "In our tests HSE06 closed several narrow gaps, of up to 0.3 eV, and an optical one of 0.75 eV. A zero can also be false where the real crystal has a lower symmetry."}, "values": {"band_gap_eV": 0.0, "band_gap_with_spin_orbit_eV": null}, "structure": {"cell": {"a": 4.628, "c": 8.292}, "sites": [["Ba", "1a", 0, 0, 0], ["Au", "1b", 0, 0, 0.5], ["Au", "1d", 0.5, 0.5, 0.5], ["Au", "4i", 0, 0.5, 0.2889], ["Si", "2h", 0.5, 0.5, 0.1585]], "relaxed_in": "r²SCAN", "starting_structure": "a guess, made by putting other elements into a known structure and scaling its cell"}, "ground_state": {"method": "r²SCAN", "program": "dft", "energy_above_hull_meV_per_atom": 93, "band_gap_eV": 0.0, "band_gap_with_spin_orbit_eV": 0.0, "magnetic_order": "none"}, "notes_on_the_results": {"notes": ["HSE06 with spin–orbit coupling wasn't run, since so plain a metal would have no gap with it either."]}, "run_times": {"this_property": ["HSE06 single point with band energies (9 atoms, 108 k-points, bands at 10 k-points): 35 s on 16 vCPUs (Intel Xeon)."]}}